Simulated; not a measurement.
{"material": "amorphous SiO₂/largely crystalline HfO₂ with an oxide layer of 75% Rb and 25% Ge", "family": "dipole layers between amorphous silica and largely crystalline hafnia", "design": {"dopant": "Rb", "codopant": "Ge", "share": 25}, "added_cations_1e14_per_cm2": {"Ge": 1.81, "Rb": 5.44}, "method": "Learned potentials made this structure. NEP89 quenched the two films, and PET-MAD relaxed them, and then, with every mass set to 25 u, melted the middle of the stack at 5000 K, held it at 3200 K for 4.5 ps, cooled it to 1400 K in 9 ps and then to 100 K, and relaxed it. r²SCAN at 500 eV (PAW, Γ point, dipole correction) then relaxed it for up to 12 steps, towards 0.12 eV/Å. Atoms tagged 0 stayed where the potentials put them, and those tagged 2 moved as one body. The undoped stacks' and crystalline oxides' values were calculated beforehand in the DFT code, with the same PAW files. A threshold shift is the vacuum step of a blank, which is the same stack with a layer of HfO₂, less this stack's.", "check_against_measurements": "This method missed its check: for six elements, differences between mean shifts were 0.32 V off, where 0.25 was allowed and predicting no change gives 0.44. That supports a large change's direction, and not its size. The other quantities are unchecked. No measured shift was compared for Ge. No measured shift was compared for Rb.", "limits": "There is no silicon channel, gate metal or fixed charge, and the layer was put at the interface by hand. The potentials have no explicit long-range electrostatics. PET-MAD's energies favour large dipoles more than r²SCAN's do, so it probably exaggerates differences between layers. The slab's free faces can set its gap. The melt's height is fixed by an assumed volume for each oxide, which the added thickness mostly repeats.", "note": "This is one small glass. Its step scatters from glass to glass by 0.6 to 1.2 V, depending on the layer, so only the mean of many is a prediction. A state's shares are as the DFT code divides it among the atoms, and another division would give other shares.", "zero_of_the_shifts": "The blank only adds HfO₂ to HfO₂, which should shift nothing, yet its vacuum step lies 0.26 ± 0.05 V from that of the stack with no layer, for an unknown cause. So the zero of these shifts is unsure by about that much, and those from the blank were mostly more negative than the measured ones.", "threshold_shift_of_all_cells_V": {"mean": -1.638, "standard_error": 0.102, "cells": 123, "mean_from_the_stack_with_no_layer": -1.373}, "r2SCAN": {"vacuum_step_hafnia_less_silica_eV": -1.145, "slab_gap_eV": 3.921, "highest_filled_state_shares": {"O": 0.95, "Si": 0.0, "Hf": 0.01, "Rb": 0.01, "Ge": 0.03}, "lowest_empty_state_shares": {"O": 0.4, "Si": 0.0, "Hf": 0.6, "Rb": 0.0, "Ge": 0.0}, "threshold_shift_V": -0.447, "largest_force_left_eV_per_angstrom": 0.093, "dopants": {"Ge": {"effective_coordination_number": 3.93, "oxygen_bond_angstrom": 1.756, "share_of_its_oxygens_on_Si": 0.0, "share_of_its_oxygens_on_Hf": 0.57}, "Rb": {"effective_coordination_number": 5.36, "oxygen_bond_angstrom": 2.975, "share_of_its_oxygens_on_Si": 0.64, "share_of_its_oxygens_on_Hf": 0.28}}, "Si_O_Si_bridges": 46, "oxygens_on_one_Si": 4, "O_O_bonds": 0}, "structure_from_the_learned_potentials": {"cell_angstrom": [10.5, 10.5, 29.0], "elements": "O O O Si O Si O Si O O O Si Si O Si O Si O O Si O O O Si Si O O O Si Si O Si O Si O Si O Si O Si O O Si O Si O O O O Si O O O O O O O O O O Si O Si O Si O O O O O Si O O O O O Hf O Hf Hf Hf Hf O O O O Hf O O Hf O O Hf O O Hf O O Hf O O O Hf O O O O Hf O Hf Hf O O O Hf O Hf O Hf O Hf O O Hf O O O O O O O O O O Hf Hf O Hf O Hf O O Hf O Rb O Ge Rb Rb Rb Rb O O Ge O O Rb O O", "tags": "000101100101110000010110110111000110101010011011010010101100001101010001111121112211212122222212221121112121221222111212111222212112112122122112111111111111111", "positions_angstrom": [[5.747, 2.725, 7.474], [1.735, 3.892, 5.505], [0.318, 4.396, 7.652], [6.181, 3.133, 8.995], [6.294, 5.914, 7.334], [3.57, 4.523, 10.404], [2.586, 4.673, 9.092], [0.259, 4.372, 6.025], [9.318, 0.576, 5.244], [8.403, 5.478, 12.429], [5.131, 6.697, 5.238], [9.634, 9.006, 10.835], [1.012, 4.963, 8.994], [0.433, 2.124, 11.95], [8.843, 1.992, 5.904], [10.344, 5.91, 5.621], [7.461, 5.685, 8.436], [9.013, 8.357, 5.884], [1.593, 8.544, 7.608], [6.73, 9.089, 10.819], [6.5, 4.325, 5.283], [5.572, 8.862, 9.704], [9.897, 10.167, 11.964], [5.953, 2.95, 5.885], [1.472, 8.074, 9.126], [6.955, 7.804, 11.832], [3.918, 0.04, 8.471], [0.279, 4.18, 10.217], [9.59, 5.011, 13.576], [4.218, 8.925, 8.836], [9.634, 3.344, 5.414], [9.035, 6.769, 6.086], [1.346, 0.962, 8.276], [0.984, 3.631, 11.582], [5.748, 2.318, 12.522], [6.416, 5.857, 5.705], [0.461, 9.037, 9.928], [2.049, 9.017, 6.125], [6.611, 1.886, 9.928], [10.226, 0.905, 8.307], [7.549, 6.313, 9.929], [4.352, 7.884, 7.577], [3.193, 3.701, 6.234], [0.894, 6.58, 9.192], [8.115, 6.698, 11.412], [0.735, 9.336, 5.268], [2.954, 8.403, 9.754], [3.859, 5.79, 11.258], [9.304, 1.963, 7.473], [6.696, 1.554, 11.548], [8.743, 6.346, 7.658], [9.842, 10.011, 7.58], [0.53, 4.643, 12.756], [4.4, 3.028, 5.32], [8.201, 9.287, 10.106], [3.531, 5.275, 6.714], [4.923, 3.821, 9.762], [2.593, 3.47, 11.347], [7.236, 1.981, 5.569], [2.794, 10.474, 6.233], [9.833, 9.723, 5.98], [7.792, 6.409, 5.13], [9.71, 1.209, 11.416], [8.296, 1.737, 11.953], [3.943, 6.858, 6.341], [9.764, 1.113, 9.819], [7.516, 4.09, 8.753], [9.538, 7.507, 11.423], [2.828, 7.73, 5.527], [3.059, 2.506, 7.356], [2.815, 0.906, 7.585], [6.377, 10.422, 11.643], [0.065, 10.328, 18.89], [5.682, 2.943, 20.205], [9.276, 5.367, 19.895], [2.001, 6.358, 16.082], [0.395, 5.653, 23.439], [2.199, 5.623, 19.63], [9.03, 4.075, 18.361], [0.538, 1.689, 19.601], [2.146, 8.318, 22.335], [7.394, 5.654, 23.439], [7.282, 2.841, 18.124], [5.145, 9.938, 16.656], [7.396, 6.906, 21.856], [5.412, 0.463, 19.587], [9.144, 8.317, 22.338], [3.662, 10.074, 14.143], [7.393, 4.182, 22.052], [5.642, 3.066, 22.341], [0.394, 9.433, 22.052], [9.143, 4.506, 23.867], [7.396, 0.402, 23.445], [7.392, 1.656, 21.864], [7.721, 0.0, 18.555], [0.395, 0.401, 23.446], [5.649, 9.755, 23.867], [2.145, 4.504, 23.869], [3.851, 1.859, 19.667], [4.37, 5.869, 17.842], [7.397, 9.435, 22.048], [5.744, 8.08, 20.211], [7.364, 6.67, 19.735], [9.094, 2.538, 20.138], [5.64, 1.698, 23.818], [7.295, 7.982, 18.173], [2.143, 6.946, 23.807], [0.495, 6.521, 19.831], [5.644, 6.949, 23.809], [3.893, 5.654, 23.437], [5.618, 4.264, 18.479], [3.891, 4.181, 22.049], [9.142, 9.753, 23.87], [9.146, 1.696, 23.818], [0.092, 6.922, 16.192], [0.481, 7.754, 18.224], [5.765, 9.329, 18.448], [2.142, 1.694, 23.82], [9.116, 9.021, 18.272], [5.642, 4.508, 23.863], [1.963, 9.254, 18.449], [10.013, 5.381, 17.231], [3.872, 8.448, 18.513], [2.142, 3.064, 22.344], [0.394, 6.906, 21.854], [3.895, 6.906, 21.854], [2.147, 9.752, 23.865], [4.204, 2.888, 18.043], [9.147, 6.947, 23.811], [9.146, 3.798, 14.461], [2.06, 8.118, 20.249], [0.394, 1.654, 21.862], [2.424, 0.595, 19.076], [5.548, 5.556, 20.026], [9.142, 3.066, 22.343], [3.853, 6.779, 19.712], [3.892, 1.655, 21.862], [5.647, 8.318, 22.335], [0.046, 2.724, 18.027], [3.897, 0.401, 23.445], [3.899, 9.434, 22.051], [9.099, 7.988, 20.128], [7.235, 1.585, 19.692], [0.394, 4.181, 22.052], [5.686, 5.057, 13.18], [7.34, 5.322, 18.175], [3.746, 6.079, 16.161], [1.562, 3.488, 15.876], [5.04, 1.968, 15.24], [8.801, 1.184, 14.949], [2.289, 7.272, 12.861], [2.117, 2.818, 20.26], [4.37, 7.546, 15.4], [3.85, 9.256, 15.612], [4.214, 4.62, 15.423], [10.024, 6.37, 14.375], [3.411, 0.718, 11.776], [9.496, 8.637, 16.383], [2.296, 9.329, 16.511]]}, "structure_after_r2SCAN": {"cell_angstrom": [10.5, 10.5, 29.0], "elements": "O O O Si O Si O Si O O O Si Si O Si O Si O O Si O O O Si Si O O O Si Si O Si O Si O Si O Si O Si O O Si O Si O O O O Si O O O O O O O O O O Si O Si O Si O O O O O Si O O O O O Hf O Hf Hf Hf Hf O O O O Hf O O Hf O O Hf O O Hf O O Hf O O O Hf O O O O Hf O Hf Hf O O O Hf O Hf O Hf O Hf O O Hf O O O O O O O O O O Hf Hf O Hf O Hf O O Hf O Rb O Ge Rb Rb Rb Rb O O Ge O O Rb O O", "tags": "000101100101110000010110110111000110101010011011010010101100001101010001111121112211212122222212221121112121221222111212111222212112112122122112111111111111111", "positions_angstrom": [[5.747, 2.725, 7.474], [1.735, 3.892, 5.505], [0.318, 4.396, 7.652], [6.167, 3.143, 8.999], [6.294, 5.914, 7.334], [3.558, 4.536, 10.419], [2.574, 4.65, 9.103], [0.259, 4.372, 6.025], [9.318, 0.576, 5.244], [8.236, 5.39, 12.256], [5.131, 6.697, 5.238], [9.586, 9.002, 10.829], [1.005, 4.956, 8.998], [0.392, 2.143, 11.944], [8.843, 1.992, 5.904], [10.344, 5.91, 5.621], [7.461, 5.685, 8.436], [9.013, 8.357, 5.884], [1.593, 8.544, 7.608], [6.689, 9.113, 10.82], [6.5, 4.325, 5.283], [5.544, 8.876, 9.704], [9.858, 10.163, 11.954], [5.953, 2.95, 5.885], [1.453, 8.075, 9.123], [6.888, 7.828, 11.832], [3.918, 0.04, 8.471], [0.249, 4.194, 10.213], [9.356, 4.984, 13.468], [4.199, 8.923, 8.833], [9.634, 3.344, 5.414], [9.035, 6.769, 6.086], [1.346, 0.962, 8.276], [0.916, 3.664, 11.603], [5.692, 2.347, 12.496], [6.416, 5.857, 5.705], [0.419, 9.014, 9.925], [2.049, 9.017, 6.125], [6.584, 1.882, 9.917], [10.226, 0.905, 8.307], [7.453, 6.387, 9.879], [4.352, 7.884, 7.577], [3.193, 3.701, 6.234], [0.895, 6.574, 9.185], [8.014, 6.71, 11.368], [0.735, 9.336, 5.268], [2.932, 8.405, 9.748], [3.885, 5.816, 11.238], [9.304, 1.963, 7.473], [6.652, 1.572, 11.541], [8.743, 6.346, 7.658], [9.842, 10.011, 7.58], [0.367, 4.666, 12.752], [4.4, 3.028, 5.32], [8.157, 9.309, 10.102], [3.531, 5.275, 6.714], [4.894, 3.809, 9.76], [2.536, 3.548, 11.401], [7.236, 1.981, 5.569], [2.794, 10.474, 6.233], [9.833, 9.723, 5.98], [7.792, 6.409, 5.13], [9.679, 1.21, 11.415], [8.257, 1.735, 11.927], [3.943, 6.858, 6.341], [9.768, 1.106, 9.817], [7.516, 4.09, 8.753], [9.453, 7.498, 11.405], [2.828, 7.73, 5.527], [3.059, 2.506, 7.356], [2.815, 0.906, 7.585], [6.331, 10.44, 11.652], [-0.718, 10.482, 18.696], [4.892, 3.104, 20.024], [8.492, 5.516, 19.739], [1.334, 6.495, 16.017], [-0.401, 5.803, 23.259], [1.412, 5.792, 19.455], [8.258, 4.228, 18.202], [-0.254, 1.832, 19.426], [1.35, 8.468, 22.154], [6.598, 5.804, 23.259], [6.501, 2.985, 17.943], [4.367, 10.138, 16.534], [6.6, 7.056, 21.675], [4.624, 0.633, 19.415], [8.348, 8.467, 22.157], [3.011, 10.246, 13.993], [6.597, 4.332, 21.871], [4.846, 3.216, 22.161], [-0.402, 9.582, 21.871], [8.347, 4.656, 23.686], [6.6, 0.552, 23.265], [6.596, 1.805, 21.683], [6.946, 0.141, 18.411], [-0.401, 0.551, 23.265], [4.853, 9.904, 23.686], [1.349, 4.654, 23.688], [3.057, 2.023, 19.481], [3.637, 6.036, 17.689], [6.601, 9.585, 21.868], [4.959, 8.237, 20.035], [6.581, 6.82, 19.558], [8.302, 2.707, 19.96], [4.844, 1.848, 23.637], [6.517, 8.129, 17.995], [1.347, 7.096, 23.626], [-0.294, 6.683, 19.654], [4.848, 7.099, 23.628], [3.097, 5.804, 23.257], [4.85, 4.413, 18.313], [3.095, 4.33, 21.868], [8.346, 9.903, 23.689], [8.35, 1.846, 23.637], [-0.569, 7.068, 16.056], [-0.281, 7.932, 18.057], [4.997, 9.491, 18.302], [1.346, 1.844, 23.639], [8.343, 9.159, 18.085], [4.846, 4.658, 23.683], [1.195, 9.421, 18.271], [9.269, 5.573, 17.119], [3.096, 8.604, 18.343], [1.346, 3.213, 22.164], [-0.402, 7.055, 21.673], [3.099, 7.056, 21.673], [1.351, 9.902, 23.684], [3.421, 3.058, 17.861], [8.351, 7.097, 23.631], [8.906, 3.769, 14.345], [1.274, 8.284, 20.068], [-0.402, 1.804, 21.682], [1.637, 0.774, 18.851], [4.774, 5.709, 19.861], [8.346, 3.216, 22.162], [3.068, 6.934, 19.538], [3.096, 1.805, 21.681], [4.851, 8.468, 22.154], [-0.748, 2.859, 17.854], [3.101, 0.551, 23.264], [3.103, 9.584, 21.87], [8.323, 8.141, 19.943], [6.445, 1.738, 19.511], [-0.402, 4.331, 21.871], [5.574, 5.121, 13.309], [6.57, 5.471, 18.0], [3.074, 6.257, 16.003], [1.022, 3.595, 15.898], [4.448, 2.1, 15.046], [8.524, 1.112, 14.875], [2.089, 7.244, 12.75], [1.323, 2.967, 20.076], [3.674, 7.741, 15.257], [3.108, 9.434, 15.473], [3.623, 4.84, 15.236], [9.581, 6.406, 14.226], [3.304, 0.751, 11.607], [8.76, 8.758, 16.196], [1.526, 9.48, 16.323]]}, "run_times": ["melt and quench of 2 cells with the learned potential PET-MAD, 64 runs (159 atoms): 2,054 to 6,371 s each on 4 vCPUs (AMD EPYC, Intel Xeon).", "r²SCAN relaxation, 125 runs (159 atoms): 105 to 773 s each on 16 vCPUs (AMD EPYC, Intel Xeon).", "HSE06 single point, 4 runs (159 atoms): 440 to 1,208 s each on 16 vCPUs (AMD EPYC, Intel Xeon)."]}